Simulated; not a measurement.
{"formula": "YSc2Mg2", "space_group": "Cmcm", "property": "magnetic ground state among collinear orders", "method": {"name": "r²SCAN", "program": "dft", "known_error": "On metals with no moment on V to Ni or in an f shell in our tests, it told rightly whether a magnet has a net moment or is an antiferromagnet in 4 of 7, gave moments to 7 of 18 that have no magnetic order, and made weak magnets' moments several times too large. Its competing phases and elements may have used any of our builds. Put on one zero, their energies agreed within 0.13 meV per atom in nine of ten, but about one magnetic run in fifty ended in another state."}, "notes": ["The moments are spins alone, and a site's is that within a sphere whose radius is about 0.4 of its atom's shortest bond.", "A label such as Sc1 counts that element's sites, in the structure's order."], "caution": "Some of these results are doubtful; see the notes after them.", "structure": {"cell": {"a": 3.543, "b": 26.965, "c": 5.315}, "sites": [["Y", "4c", 0, 0.1541, 0.25], ["Sc", "4c", 0, 0.7633, 0.25], ["Sc", "4c", 0, 0.9552, 0.25], ["Mg", "4c", 0, 0.3604, 0.25], ["Mg", "4c", 0, 0.5505, 0.25]], "relaxed_in": "r²SCAN", "starting_structure": "a calculated one from the Alexandria database"}, "values": {"magnetic_order": "ferromagnetic", "kind_of_order_is_decided_in_this_method": false, "net_moment_μB_per_formula_unit": 1.28, "magnetisation_T": 0.12, "site_moments_μB": {"Y": 0.15, "Sc1": 0.29, "Sc2": 0.23}, "spin_polarisation_at_fermi_level_percent": -6, "list_of_orders": [{"order": "parallel spins", "energy_meV_per_magnetic_atom": 0}, {"order": "spins opposed in half of the Sc1–Sc1 pairs at 3.27 Å, half of the Sc2–Sc2 pairs at 3.59 Å and all of the Sc1–Sc2 pairs at 5.17 Å (0.1 μB on Y)", "energy_meV_per_magnetic_atom": 1.4}, {"order": "spins opposed in half of the Sc1–Sc1 pairs at 3.27 Å, half of the Sc2–Sc2 pairs at 3.59 Å and all of the Sc1–Sc2 pairs at 5.17 Å (no moment on Y)", "energy_meV_per_magnetic_atom": 1.5}]}, "ground_state": {"method": "r²SCAN", "program": "dft", "energy_above_hull_meV_per_atom": 34}, "notes_on_the_results": {"notes": ["By their coarse meshes of k-points, the list's energies can be several meV off.", "The polarisation is averaged over about 0.1 eV, and is negative since it favours the minority spin.", "The magnetic order is undecided, since the lowest states are too close to rank with confidence. One of them has opposed spins and no net moment, and the values are for another. DFT often gives a metal weak moments that the real one lacks, so this one's may not be real.", "This is the lowest state found from 42 collinear starts. The list's distances and energies, per Y or Sc atom, are from rougher runs with fewer k-points, on the structure relaxed from parallel spins. With the two compared states relaxed and with the full k-points, the best other state lies within 0.1 meV per Y or Sc atom of it. The list leaves out further states, from +1.9 up."]}}